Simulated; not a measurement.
{"formula": "RbCl", "space_group": "Fm-3m", "property": "the elastic constants, and the bulk, shear and Young's moduli", "method": {"name": "small strains, starting from the crystal as relaxed in r²SCAN+rVV10", "program": "our DFT code", "run_in": "r²SCAN+rVV10", "as_run": ["Our DFT code strained the relaxed crystal, in r²SCAN+rVV10."], "in_general": "The cell is strained slightly along each independent direction, its atoms are relaxed, and the elastic constants are read from the stresses, in the ground state's own method and magnetic order. The moduli are Hill's means for a dense polycrystal at 0 K. They say how a perfect crystal gives at first, and nothing of when it yields or breaks. Our DFT code, VASP or ABINIT gives the forces and stresses, and our own scripts fit the constants to them. Outside our DFT code they also relax the atoms, and they correct VASP's stress for its cutoff."}, "notes": ["Our DFT code strained the relaxed crystal, in r²SCAN+rVV10."], "caution": "Some of these results are doubtful; see the notes after them.", "structure": {"cell": {"a": 6.547}, "sites": [["Rb", "4a", 0, 0, 0], ["Cl", "4b", 0.5, 0.5, 0.5]], "relaxed_in": "r²SCAN+rVV10", "starting_structure": "a measured one from the Crystallography Open Database"}, "values": {"bulk_modulus_in_GPa": 19, "shear_modulus_in_GPa": 9, "Young's_modulus_in_GPa": 23}, "notes_on_the_results": {"notes": ["Elastic constants in GPa (atoms relaxed under strains of about 1%): C₁₁ = 46.5, C₁₂ = 4.6, C₄₄ = 4.4.", "A polycrystal, by Hill's mean: bulk modulus 18.6 GPa, shear modulus 8.7 GPa, Young's modulus 22.6 GPa, Poisson's ratio 0.30. The crystal is so anisotropic that the mean is only a rough guide, since Reuss's and Voigt's bounds put the shear modulus between 6.4 and 11.0 GPa."]}, "run_times": {"this_calculation": ["Our DFT code, r²SCAN+rVV10 relaxation in a fixed cell for the elastic constants, 2 runs (2 atoms, 7×7×7 k-mesh, 1 step): 5 s each on 4 vCPUs (Intel Xeon)."]}}